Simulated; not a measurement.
{"fragment": "WO", "formula": "WO", "face": "W(110)", "about": "Part of a network of reactions for the thermal atomic layer deposition of W on itself. The slab was cut from the crystal at rev-vdW-DF2's lattice (a = 3.172 Å), and is 6.7 Å thick, with its lowest 50% of atoms held. In rev-vdW-DF2's tests of this slab with Cl, CO and an adatom, a finer k-mesh than the energies' moved an energy of adsorption by up to 0.04 eV (2.1%), a wider cell (where the site was the same) by 0.010 eV (0.5%), and more held layers by 0.02 eV (0.8%), where the percentages are of those energies' mean size.", "method": "Plane-wave PAW DFT. rev-vdW-DF2 made the structures and vibrations, from starts that learned potentials proposed, and r²SCAN+rVV10, optB88-vdW and RPBE are single points on those structures. optB88-vdW is close kin to rev-vdW-DF2, so their agreement shows little, and RPBE has no dispersion, so it binds large fragments too weakly. A star marks what is adsorbed. Each fragment is alone in its cell on a clean face, where a film that grows is crowded and rough. Energies are electronic, with no zero-point energy unless they say so. The slab is W64, with its lowest 32 atoms held, in a cell of 1.14 nm² by 22.5 Å, with a dipole correction. Its k-mesh is 3×3 for structures and 3×3 for energies, which are extrapolated from a Gaussian smearing of 0.2 eV. Each energy had a search for lower electronic states. rev-vdW-DF2's also tested for a magnet, and the other methods have spin only where it found one. Free molecules and solids were relaxed in rev-vdW-DF2 too, in cells and meshes of their own, and each method has one cutoff for them and the slab. Atoms count as bonded within 1.22 times the sum of their covalent radii plus 0.1 Å, and hollows of different stacking aren't told apart. Wavenumbers are with the slab held still, so by the reduced mass the stretch of a bond to one of its atoms is too low, by up to about half where that atom is much the lighter.", "search": "The learned potential PET-MAD relaxed 40 starts, which were made by docking it at random sites. It then tried 16 changes to the lowest. Another learned potential relaxed 48 more starts. DFT relaxed 5 of the proposed structures.", "known_errors": ["Against 9 binding energies of H, O and small molecules on Ru, Rh and Ir, derived from measurements, the mean absolute error was 0.33 eV (29% of the mean size) in rev-vdW-DF2, 0.49 (43%) in r²SCAN+rVV10, 0.33 (29%) in optB88-vdW and 0.29 (25%) in RPBE. In rev-vdW-DF2, all of them were too strong. RPBE's error is mostly that of NH₃ and two alkanes, which it binds too weakly or not at all. In rev-vdW-DF2, 7 differences between them of over 0.2 eV (0.61 on average) were 25% off, and 100% had the right sign. So rev-vdW-DF2 missed our pass mark (0.2 eV and 25%, with differences under 50% off and 85% right in sign). Trends between faces are barely tested. No measured case had a halogen, a precursor or a large ligand, or was on Mo or a compound.", "In all 26 whole reactions that were checked against tabulated enthalpies (of metal halides, carbonyls and RuO₄), all four methods put the way from the gaseous precursor to the film too far uphill, by a mean 1.6 to 1.9 eV a molecule (47% to 57% of the mean size). Their spread doesn't show this error, and how it's shared among the steps is unknown.", "A random 75 early fragments were searched again, about three times as hard and from another seed. In rev-vdW-DF2 that found a state over 0.1 eV lower (3% of a mean formation energy) in 6 of them, by at most 0.8 eV. The larger ones among them had had about 50 to 65 starts on PET-MAD, where later ones have 112."], "formation_energy_eV": {"reaction": "W(solid) + H2O(g) → WO* + H2(g)", "rev-vdW-DF2": -0.03, "r²SCAN+rVV10": 0.04, "optB88-vdW": -0.19, "RPBE": 0.19, "range": "0.38 eV, 338% of their mean size (0.23 eV without RPBE)", "signs": "differ"}, "in_rev-vdW-DF2": {"bonded": "W to 4 W; O to 1 W", "bonds_to_the_slab_Å": {"W1–W(s)": [2.53, 2.53, 2.81, 2.96], "O2–W(s)": [2.02]}, "own_bonds_Å": {"W1–O2": 1.84}, "bader_charge_e": -0.55, "bader_charges_e": {"W1": 0.45, "O2": -0.99}, "work_function_eV": {"clean": 5.02, "with_it": 4.74}, "d_band_centre_of_the_bonded_atoms_when_clean_eV": 0.0, "largest_move_of_a_slab_atom_Å": 0.22, "wavenumbers_cm-1": "89 98 169 219 404 669", "poses_and_their_eV_above_it_on_the_structures_mesh": [["W to 4 W; O to 1 W", 0.0], ["W to 4 W; O to 3 W", 0.27], ["W to 4 W; O to 2 W", 0.34], ["W to 3 W; O to 1 W", 0.49], ["W to 4 W", 0.72]], "structure_Å": "W1 0.00 0.00 1.96; O2 1.49 -1.06 2.20; W(s) -0.99 -1.29 0.01; W(s) -1.85 1.31 0.06; W(s) 1.81 -1.28 0.22; W(s) 0.89 1.36 0.01"}, "run_times": ["a search for a fragment's poses with the learned potential PET-MAD (66 atoms): 97 s on 16 vCPUs (Intel Xeon).", "relaxations with a learned potential, and not DFT (66 atoms): 4 s on one shared H100.", "rev-vdW-DF2 relaxation of a slab, 6 runs (64 to 66 atoms): 78 to 489 s each on 16 vCPUs (AMD EPYC, Intel Xeon).", "rev-vdW-DF2 single point on a slab, with a search for lower electronic states, 3 runs (64 to 66 atoms): 35 to 337 s each on 16 vCPUs (AMD EPYC).", "r²SCAN+rVV10 single point on a slab, with a search for lower electronic states, 2 runs (64 to 66 atoms): 123 to 196 s each on 16 vCPUs (AMD EPYC, Intel Xeon).", "optB88-vdW single point on a slab, with a search for lower electronic states, 2 runs (64 to 66 atoms): 52 to 75 s each on 16 vCPUs (AMD EPYC).", "RPBE single point on a slab, with a search for lower electronic states, 2 runs (64 to 66 atoms): 36 to 48 s each on 16 vCPUs (AMD EPYC).", "rev-vdW-DF2 force constants of an adsorbate by finite differences in the DFT code (66 atoms): 399 s on 16 vCPUs (Intel Xeon)."]}